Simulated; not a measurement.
{"formula": "YF3", "space_group": "P6_3/m", "property": "point defect", "of": {"defect": "Ca on Y's site"}, "method": {"name": "HSE06 supercell at one k-point, with the atoms held where r²SCAN left them after a search in PBEsol, and corrected for its size", "program": "VASP 6.6.1, with our DFT code for the band gap and the permittivities, and pydefect 0.10.1 for the correction", "known_error": "Only two deep acceptors' levels were checked, which were 0.06 and 0.13 eV deeper than measured; it binds localised holes less deeply than our study in r²SCAN, by up to 2 eV in the widest gaps."}, "notes": ["Charges from +1 to −1 were calculated, in a supercell of 72 atoms whose images lie 10.2 Å apart. There, at one mean-value k-point, away from Γ, VASP relaxed eleven defect structures with PBEsol, and then, with r²SCAN, the best at each charge that the defect held. A relaxation stops, often at its first step in the second functional, once it is predicted to gain under 4 meV more in the first or 8 meV in the second, and that gain is counted. One that runs out of steps may have up to 50 meV left. The size correction (after Kumagai and Oba) uses a static permittivity of 6.4 to 9.0 by axis.", "Only the nearest neighbours are listed, so longer bonds may be left out.", "The remaining notes are on the crystal's structure and ground state.", "The gap of a halide in r²SCAN is typically 25 to 35% too narrow, by our tests."], "caution": "Some of these results are doubtful; see the notes after them.", "structure": {"cell": {"a": 5.872, "c": 3.576}, "sites": [["Y", "2c", "1/3", "2/3", 0.25], ["F", "6h", 0.4053, 0.0855, 0.25]], "relaxed_in": "r²SCAN", "starting_structure": "a calculated one from the Open Quantum Materials Database"}, "values": {"host_band_gap_eV": 10.43, "stable_charges": [0, -1], "further_charges_may_be_stable": true, "transition_levels": [{"charges": "0/-1", "above_valence_band_eV": 1.22, "below_conduction_band_eV": 9.21}]}, "ground_state": {"method": "r²SCAN", "program": "our DFT code", "energy_above_hull_meV_per_atom": 18, "magnetic_order": "none"}, "notes_on_the_results": {"notes": ["VASP then ran HSE06 on two of the defect's structures and on the perfect cell, with the atoms held. Those are the states that were stable in r²SCAN or might become so, and the hybrid hasn't tested any other charge. The valence-band top is the perfect cell's highest level, moved by r²SCAN's step from its k-point to the true top, and the gap of 10.4 eV is HSE06's by our DFT code.", "As the Fermi level rises through the gap, the defect's charge goes from 0 to −1. (0/−1) lies 1.22 eV above the valence-band top and 9.21 eV below the conduction-band bottom. No positive state was found to be stable in the gap (but no starting structure put a second hole into the first one's distortion).", "Counting from the valence-band top, the study from r²SCAN's energies, in the same gap, has (0/−1) at 2.53 eV. That study's energy at a charge of 0 isn't plain r²SCAN's, whose self-interaction tends to spread a carrier. The trapped hole's energy is taken from its orbital, as calculated in the same structure without that carrier.", "At a charge of −1, it has 9 F at 2.33 to 2.41 Å, where Y had 9 F at 2.28 to 2.33 Å. At a charge of 0, with one unpaired electron and 97% of the atoms' spin on two F, it has 9 F at 2.26 to 2.44 Å, where Y had 9 F at 2.28 to 2.33 Å.", "With self-interaction taken out, the study in r²SCAN traps a hole 2.53 eV from the valence-band top, at a charge of 0. Methods can differ by half an eV or more on such a carrier, even on one structure.", "HSE06 often makes so wide a gap too narrow, by a few tenths of an eV or, in the widest, by over 2 eV, so levels may lie further from one edge or both than is given, and one just inside the true gap may be missed.", "The remaining notes are on the crystal's structure and ground state.", "The crystal lies 18 meV per atom above another structure of this formula, a measured one (COD 4124705) in space group Pnma."]}, "run_times": {"this_property": ["Our DFT code, r²SCAN single point (8 atoms, 112 k-points): 5 s on 4 vCPUs (AMD EPYC).", "Our DFT code, HSE06 single point with band energies (8 atoms, 96 k-points, bands at 1 k-point): 14 s on 16 vCPUs (AMD EPYC).", "Our DFT code, r²SCAN single point with band energies (8 atoms, 200 k-points, bands at 4 k-points): 6 s on 4 vCPUs (AMD EPYC).", "Our DFT code, r²SCAN DFPT Γ-point phonons, permittivity and Born charges with their ground state (8 atoms, 112 k-points, further k-points of its own for the field's response): 13 s on 16 vCPUs (AMD EPYC).", "pydefect, finite-size charge corrections, 19 runs: 2 to 4 s each on 4 vCPUs, summing to 48 s.", "Its runs, timed or not, include those on the perfect crystal, and the semilocal search for the defect's structures."]}}